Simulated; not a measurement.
{"formula": "BiI3", "space_group": "R-3", "property": "point defect", "of": {"defect": "Te on I's site"}, "method": {"name": "r²SCAN+rVV10 supercell at one k-point, searched from several starting structures in PBEsol, corrected for its size, and set against HSE06's band edges", "program": "VASP 6.6.1, with our DFT code for the band edges and the permittivity, and pydefect 0.10.1 for the correction", "known_error": "Twenty-four acceptors' levels were 0.26 eV from measured ones on average, and mostly too deep; formation energies were 0.5 eV off for Schottky and Frenkel pairs, nearly all in halides, and a like calculation of neutral oxygen vacancies was 0.8 eV off."}, "notes": ["Charges from +3 to −1 were calculated, in a supercell of 48 atoms whose images lie 13.5 Å apart. There, at one mean-value k-point, away from Γ, VASP relaxed 18 defect structures with PBEsol, and then, with r²SCAN+rVV10, the best at each charge that the defect held. A relaxation stops, often at its first step in the second functional, once it is predicted to gain under 4 meV more in the first or 8 meV in the second, and that gain is counted. One that runs out of steps may have up to 50 meV left. The size correction (after Kumagai and Oba) uses a static permittivity of 6.1 to 16.1 by axis.", "The remaining notes are on the crystal's structure and ground state.", "Without spin–orbit coupling, the gap in r²SCAN+rVV10 of a compound of Pb, Bi or Po can be far wider than the real one, as it is in PbTe and Bi₂Te₃.", "With spin–orbit coupling a gap in r²SCAN+rVV10 is usually too narrow, so it needn't be nearer the real one than the gap without."], "caution": "Some of these results are doubtful; see the notes after them.", "structure": {"cell": {"a": 7.55, "c": 20.871}, "sites": [["Bi", "6c", 0, 0, 0.1666], ["I", "18f", 0.0033, 0.3353, 0.9198]], "relaxed_in": "r²SCAN+rVV10", "starting_structure": "a measured one from the Crystallography Open Database"}, "values": {"host_band_gap_eV": 3.08, "stable_charges": [3, 1, 0, -1], "transition_levels": [{"charges": "+3/+1", "above_valence_band_eV": 0.61, "below_conduction_band_eV": 2.47}, {"charges": "+1/0", "above_valence_band_eV": 0.74, "below_conduction_band_eV": 2.34}, {"charges": "0/-1", "above_valence_band_eV": 1.1, "below_conduction_band_eV": 1.99}], "formation_energy_with_fermi_level_at_valence_band_top_eV": {"+3": -0.74, "+2": 0.28, "+1": 0.48, "0": 1.22, "-1": 2.31}, "formation_energy_with_fermi_level_in_mid_gap_eV": 0.77, "growth_for_these_energies": {"chemical_potentials_from_elements_at_0_K_eV": {"Te": -0.55, "I": -0.68}, "in_equilibrium_with": ["elemental Bi", "solid BiTeI from the Materials Project"]}, "unpaired_electrons": {"+3": 0, "+1": 0, "0": 1, "-1": 0}, "capture_of_a_carrier": {"charge_before": 0, "captures": "electron", "zero_phonon_line_eV": 1.99, "relaxation_energy_eV": 0.46, "mean_phonon_energy_meV": 13, "huang_rhys_factor": 34.3, "classical_barrier_to_nonradiative_capture_eV": 1.28, "emission_peak_if_radiative_eV": 1.53, "emission_width_at_300_K_eV": 0.37}}, "ground_state": {"method": "r²SCAN+rVV10", "program": "our DFT code", "energy_above_hull_meV_per_atom": 0, "magnetic_order": "none"}, "notes_on_the_results": {"notes": ["Aligned by the mean electrostatic potential, HSE06's valence-band top lies 0.26 eV below r²SCAN+rVV10's, and its conduction-band bottom 0.11 eV above r²SCAN+rVV10's, whose gap is 2.71 eV with the supercell's settings. These values leave out spin–orbit coupling, which narrows the ground state's gap by 1.22 eV. Unless it is said below, a deep level stays put while those edges move, so its depth changes by that edge's shift.", "The level (+3/+1) takes more than one electron at once (negative U), and there the charge +2 lies 0.41 eV higher.", "At a charge of −1, it has 2 Bi at 2.90 Å, where I had 2 Bi at 3.09 Å. At a charge of 0, with one unpaired electron and 70% of the atoms' spin on one Te, it has 2 Bi at 3.05 to 3.07 Å, where I had 2 Bi at 3.09 Å, and lies 0.3 Å off the site. At a charge of +1, it has 2 I at 2.90 to 3.34 Å and 2 Bi at 3.20 to 3.25 Å, where I had 2 Bi at 3.09 Å, and lies 0.6 Å off the site, and 2 I atoms have moved 0.9 to 1.2 Å towards the defect's site. At a charge of +3, it has 4 I at 2.99 Å, where I had 2 Bi at 3.09 Å (of which 2 Bi are now 3.66 to 5.47 Å away), and lies 2.7 Å off the site.", "By these energies the crystal can't form from I₂ at 1000 K and 1 bar (−1.06 eV for I), so the growth that needs the least of that gas is taken, whether or not it is the best.", "At a charge of 0 the defect can capture an electron from the conduction-band bottom, which frees 1.99 eV. The atoms then move, by 6.1 amu^½ Å in mass-weighted distance, and give 0.46 eV to phonons, so the emission peaks at 1.53 eV. Of that relaxation, 0.13 eV is the correction for the cell's size, mostly for the ions' polarisation beyond it. The motion and its forces are only those within the cell. By the forces that set off that motion, the phonons' mean energy is 13 meV, and so the Huang–Rhys factor is 34. That makes the band 0.18 eV wide at half its height in the cold, and 0.37 eV at 300 K. The two states' parabolas cross 1.3 eV up, which is the classical barrier to capture without light. Any error in HSE06's gap passes into these energies. Stiff modes rule the phonons' mean energy, so the Huang–Rhys factor is a lower bound. The electron is taken from its band's edge, though by this method it first traps itself in this crystal, by 0.33 eV, which would lower the zero-phonon line by as much. In our tests in GaN, this method's emission peaks were 0.15 to 0.9 eV too low.", "With the Fermi level less than 0.25 eV above the valence-band top, or less than 0.77 eV below the conduction-band bottom, its energy is below zero, so it would form until it had pushed the Fermi level back.", "At a charge of +3 it has moved so far that it is really an interstitial beside a vacancy. Only the nearest neighbours are listed, so longer bonds may be left out. In such a compound of Bi, HSE06's gap may be too wide as well as too narrow, and the levels' depths err with it. The edges' error also passes into the formation energies of charged states, and of those with a shallow or localised carrier."]}, "run_times": {"this_property": ["Our DFT code, r²SCAN single point, 2 runs (8 atoms): 5 s (3×3×3 k-mesh) and 10 s (5×5×5 k-mesh) on 4 vCPUs (AMD EPYC).", "Our DFT code, r²SCAN single point with band energies, 3 runs (8 atoms, 3×3×3 k-mesh): from 9 s (bands at 25 k-points) to 12 s (bands at 52 k-points) on 4 vCPUs (AMD EPYC), summing to 32 s.", "Our DFT code, HSE06 single point with band energies (8 atoms, 3×3×3 k-mesh, bands at 4 k-points): 55 s on 16 vCPUs (AMD EPYC).", "Our DFT code, r²SCAN single point with band energies (8 atoms, 4×4×4 k-mesh, bands at 4 k-points): 13 s on 4 vCPUs (AMD EPYC).", "Our DFT code, r²SCAN DFPT Γ-point phonons, permittivity and Born charges with their ground state (8 atoms, 4×4×4 k-mesh, further k-points of its own for the field's response): 80 s on 4 vCPUs (AMD EPYC 9R45).", "pydefect, finite-size charge corrections, 21 runs: 2 to 3 s each on 4 vCPUs, summing to 45 s.", "Its runs, timed or not, include those on the perfect crystal, and any on an element, but not those behind its hull of competing phases."]}}